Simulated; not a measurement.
{"formula": "KC2O4N5·2H2O", "space_group": "P1", "property": "spin–orbit splittings at the band edges", "method": {"name": "r²SCAN with spin–orbit coupling", "program": "dft", "known_error": "In our tests on 11 semiconductors with no atom heavier than tellurium, r²SCAN's split-off energies were typically 5% under the measured ones (in Carrier and Wei, arXiv:cond-mat/0403409), while its gaps are usually too narrow, and its spin splittings have had only one test against measurement (Sakano et al., arXiv:1205.3005)."}, "notes": ["The bands, and so the gap, were made self-consistent with spin–orbit coupling, with no atom moved.", "Coordinates of k are in the reciprocal axes of the conventional cell.", "The remaining notes are on the crystal's structure and ground state.", "The gap in r²SCAN+rVV10 is typically 20 to 30% too narrow, by our tests."], "values": {"r²SCAN_gap_without_the_coupling_eV": 2.93, "r²SCAN_gap_with_the_coupling_eV": 2.93, "valence_top_at": "zone-boundary point k = (0.5, 0, −0.5)", "conduction_bottom_at": "near k = (0.21, 0.06, −0.08)", "valence_spin_splitting_meV": 0, "valence_spin_splitting_coefficient_α_eV_Å": "under 0.05", "conduction_spin_splitting_meV": 1}, "structure": {"cell": {"a": 4.475, "b": 6.217, "c": 7.6, "alpha": 94.8, "beta": 91.28, "gamma": 109.81}, "sites": [["K", "1a", 0.0115, 0.001, -0.0052], ["C", "1a", 0.2289, 0.4633, 0.5825], ["C", "1a", 0.3474, 0.2075, 0.4546], ["O", "1a", 0.0223, 0.7379, 0.6755], ["O", "1a", 0.3469, 0.6608, 0.8569], ["O", "1a", 0.4399, 0.9403, 0.2613], ["O", "1a", 0.6482, 0.2554, 0.9384], ["O", "1a", 0.6278, 0.981, 0.5328], ["O", "1a", 0.7825, 0.6288, 0.1847], ["N", "1a", 0.1016, 0.4383, 0.4171], ["N", "1a", 0.1804, 0.2698, 0.3326], ["N", "1a", 0.1977, 0.6321, 0.7145], ["N", "1a", 0.3865, 0.323, 0.6139], ["N", "1a", 0.4805, 0.0309, 0.4144], ["H", "1a", 0.5791, 0.2913, 0.8253], ["H", "1a", 0.6236, 0.6829, 0.2381], ["H", "1a", 0.6792, 0.3919, 0.021], ["H", "1a", 0.8896, 0.5809, 0.2802]], "relaxed_in": "r²SCAN+rVV10", "starting_structure": "a calculated one from the Materials Cloud three-dimensional crystals database, as copied in the data set Massive Atomic Diversity"}, "ground_state": {"method": "r²SCAN+rVV10", "program": "dft", "energy_above_hull_meV_per_atom": 482, "magnetic_order": "none"}, "notes_on_the_results": {"notes": ["Without the coupling, neither edge is a threefold level that lies clear of the other bands, so no split-off energy is given.", "Spins at the valence edge: the band's two branches lie within 1 meV of each other. Near the zone-boundary point k = (0.5, 0, −0.5) they have no splitting that is linear in k, or one with a coefficient under 0.05 eV Å. The fit gives about 0.006, which is too small to be resolved here.", "Spins at the conduction edge: the band's two branches lie within 1 meV of each other. The edge is a valley away from the k-points at which time reversal makes them meet, so it has no linear coefficient."]}, "run_times": {"this_property": ["r²SCAN single point (18 atoms, 60 k-points): 15 s on 4 vCPUs (AMD EPYC).", "r²SCAN single point (18 atoms, 216 k-points): 22 s on 16 vCPUs (Intel Xeon).", "r²SCAN single point with band energies, 2 runs (18 atoms, 60 k-points): 7 s (bands at 52 k-points) and 12 s (bands at 180 k-points) on 16 vCPUs.", "r²SCAN+SOC single point with band energies (18 atoms, 60 k-points, with a search for the band edges over many further k-points): 29 s on 16 vCPUs (AMD EPYC).", "Together these used 20 vCPU-minutes."]}}